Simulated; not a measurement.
{"formula": "Bi2GeO5", "space_group": "Cmc2_1", "property": "point defect", "of": {"defect": "Sn on Bi's site"}, "method": {"name": "HSE06 supercell at one k-point, with the atoms relaxed from where r²SCAN left them after a search in PBEsol, and corrected for its size, with r²SCAN's changes of energy in a larger supercell of 144 atoms", "program": "VASP 6.6.1, with our DFT code for the band gap and the permittivities, and pydefect 0.10.1 for the correction", "known_error": "Twenty donors' levels were 0.13 eV from measured ones on average, but the eight deeper than 0.1 eV were 0.3 off and the worst 1.2; those tests had no larger supercell and no relaxation in the hybrid."}, "notes": ["Charges from +1 to −1 were calculated, in a supercell of 64 atoms whose images lie 9.9 Å apart. There, at one mean-value k-point, away from Γ, VASP relaxed 17 defect structures with PBEsol, and then, with r²SCAN, the best at each charge that the defect held. A relaxation stops, often at its first step in the second functional, once it is predicted to gain under 4 meV more in the first or 8 meV in the second, and that gain is counted. One that runs out of steps may have up to 50 meV left. The size correction (after Kumagai and Oba) uses a static permittivity of 21 to 41 by axis.", "Only the nearest neighbours are listed, so longer bonds may be left out.", "In such a compound of Bi, HSE06's gap may be too wide as well as too narrow, and the levels' depths err with it.", "The remaining notes are on the crystal's structure and ground state.", "With spin–orbit coupling a gap in r²SCAN is usually too narrow, so it needn't be nearer the real one than the gap without."], "caution": "Some of these results are doubtful; see the notes after them.", "values": {"host_band_gap_eV": 3.79, "stable_charges": [1, -1], "transition_levels": [{"charges": "+1/-1", "above_valence_band_eV": 2.32, "below_conduction_band_eV": 1.47}]}, "structure": {"cell": {"a": 15.722, "b": 5.519, "c": 5.401}, "sites": [["Bi", "8b", 0.1684, 0.2193, 0], ["Ge", "4a", 0, 0.3138, 0.4578], ["O", "4a", 0, 0.4163, 0.7719], ["O", "8b", 0.0959, 0.1682, 0.4065], ["O", "8b", 0.2481, 0.0146, 0.7236]], "relaxed_in": "r²SCAN", "starting_structure": "a calculated one from the Materials Project"}, "ground_state": {"method": "r²SCAN", "program": "our DFT code", "energy_above_hull_meV_per_atom": 9, "magnetic_order": "none"}, "notes_on_the_results": {"notes": ["VASP then relaxed the perfect cell and three of the defect's structures in HSE06, on the same lattice. The perfect cell's atoms moved by up to 0.02 Å, which gained 0.08 eV, and the defect's structures were given the same moves beforehand. The valence-band top is the perfect cell's highest level, moved by r²SCAN's step from its k-point to the true top. The gap of 3.79 eV is HSE06's by our DFT code on r²SCAN's structure, plus the 0.03 eV by which relaxing widened it at the cell's k-point. These values leave out spin–orbit coupling, which narrows the ground state's gap by 0.27 eV.", "With r²SCAN, VASP also relaxed the states that are stable or nearly so in a larger supercell, of 144 atoms whose images lie 12.6 Å apart, and corrected them likewise. That changed their energies by +0.01 eV at +1, +0.03 eV at 0 and +0.02 eV at −1. HSE06 wasn't run in that cell, and its energies at those charges are given the same changes.", "As the Fermi level rises through the gap, the defect's charge goes from +1 to −1. (+1/−1) lies 2.32 eV above the valence-band top and 1.47 eV below the conduction-band bottom. It takes more than one electron at once (negative U), and there the charge 0 lies 0.12 eV higher.", "Counting from the valence-band top, the study from r²SCAN's energies, in HSE06's gap of 3.76 eV on r²SCAN's structure, has (+1/−1) at 2.32 eV.", "At a charge of −1, it has 6 O at 2.18 to 2.67 Å, where Bi had 6 O at 2.15 to 2.59 Å. At a charge of +1, it has 6 O at 2.02 to 2.26 Å, where Bi had 6 O at 2.15 to 2.59 Å, and lies 0.3 Å off the site.", "The defect's own relaxation in HSE06 gained 0.03 eV at +1, 0.04 eV at 0 and 0.02 eV at −1.", "The following capture's numbers are only for information, and aren't settled, since one of its two states isn't counted as stable. At a charge of −1 the defect can capture a hole from the valence-band top, which frees 2.20 eV. The atoms then move, by 4.9 amu^½ Å in mass-weighted distance, and give 1.36 eV to phonons, so the emission peaks at 0.84 eV. Of that relaxation, 0.35 eV is the correction for the cell's size, mostly for the ions' polarisation beyond it. The motion and its forces are only those within the cell. By the forces that set off that motion, the phonons' mean energy is 44 meV, and so the Huang–Rhys factor is 31. That makes the band 0.58 eV wide at half its height in the cold, and 0.69 eV at 300 K. The two states' parabolas cross 0.13 eV up, which is the classical barrier to capture without light. Any error in HSE06's gap passes into these energies. This capture is at the level (0/−1), 2.20 eV above the valence-band top and 1.59 eV below the conduction-band bottom. That isn't among the levels above, since the state at a charge of 0 misses being stable by 0.12 eV where it comes nearest. In that state, with one unpaired electron and 50% of the atoms' spin on one Sn, it has 6 O at 2.06 to 2.70 Å, where Bi had 6 O at 2.15 to 2.59 Å.", "At a charge of +1 at least one starting structure didn't settle, or rearranged the whole cell, and is left out.", "The remaining notes are on the crystal's structure and ground state.", "Learned potentials relaxed some other structures of this formula and put them higher, and DFT didn't calculate them, so one may still be lower.", "Without spin–orbit coupling, a wide gap in r²SCAN of an oxide of Bi is typically within about 10% of the measured edge of absorption."]}, "run_times": {"this_property": ["Our DFT code, r²SCAN single point (16 atoms, 36 k-points): 23 s on 4 vCPUs (Intel Xeon).", "Our DFT code, HSE06 single point with band energies (16 atoms, 24 k-points, bands at 2 k-points): 41 s on 16 vCPUs (AMD EPYC).", "Our DFT code, r²SCAN single point with band energies (16 atoms, 100 k-points, bands at 4 k-points): 21 s on 4 vCPUs (AMD EPYC).", "Our DFT code, r²SCAN DFPT Γ-point phonons, permittivity and Born charges with their ground state (16 atoms, 36 k-points, further k-points of its own for the field's response): 37 s on 16 vCPUs (AMD EPYC).", "Our DFT code, r²SCAN DFPT Γ-point phonons with their ground state (16 atoms, 200 k-points): 93 s on 16 vCPUs (AMD EPYC).", "pydefect, finite-size charge corrections, 20 runs: 2 to 3 s each on 4 vCPUs (AMD EPYC), summing to 47 s.", "Its runs, timed or not, include those on the perfect crystal, and the semilocal search for the defect's structures."]}}